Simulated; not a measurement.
{"pair": "Pd–La", "atomic_numbers": [46, 57], "series": ["Short-range repulsion between Pd and another atom", "Short-range repulsion between La and another atom"], "about": "The energy of two neutral atoms as they're pushed together, over that of the separate atoms in the same method. It sets how an ion scatters and slows in plasma etching, sputtering and implantation. Each value is that of the lowest electronic state found with the nuclei at rest. A real collision can be too fast to stay in that state, and can eject electrons, and in a solid the neighbours change the last few eV.", "method": "All-electron calculations in PySCF, spin-unrestricted, with scalar relativity (spin-free X2C), Gaussian nuclei, density fitting and no spin–orbit coupling. The basis is Dyall's uncontracted all-electron triple-zeta one, to which we added even-tempered diffuse functions, and d and f functions in its gaps. It has no counterpoise correction. Of the functionals, r²SCAN is the main one, and only ωB97M-V has a term for dispersion.", "search": "At each distance r²SCAN searched the spins and the numbers of filled σ, π, δ and φ orbitals, in the like double-zeta basis, with real orbitals and the symmetry C2v. It moved one electron at a time, tried the neighbouring distances' configurations and orbitals, and tried opposite spins on the two atoms. The other methods ranked up to twelve of its configurations within 2 eV of its lowest, in that basis. Its own lowest few and each of theirs were then run in the triple-zeta basis, where each method gives its lowest. They all start from r²SCAN's orbitals, so they can miss a state that it puts higher or lacks, as where Hartree–Fock would part the two spins further, or slide into another of the same symmetry. No solution's stability was tested, so one may be a saddle point, and too high. For each free atom, up to eight within 2 eV were run in every method. A d-block atom was also run from every high-spin filling of its s and d orbitals, and of their hybrids. Under about 100 eV, Hartree–Fock then made a like search of its own for the pair, and gives the lower of its two results. MP2 and CCSD(T) weren't run on that search's states.", "correlated_methods": "CCSD(T) is unrestricted MP2 in the triple-zeta basis, plus the difference between CCSD(T) and MP2 in the double-zeta one, without its highest empty orbitals. For the pair it's the lowest over the configurations that are lowest in r²SCAN, ωB97M-V or MP2. A run with an amplitude over 0.6 has broken down, and isn't counted, for the pair or for an atom. CCSD(T) also needs the same Hartree–Fock determinant in both bases. So under 100 eV it isn't given where a jump in the difference between their MP2 correlation energies suggests otherwise, as at about 0.2% of points. MP2 and CCSD(T) correlate the outer 27 of the 103 electrons, and are given only at distances where a gap still lies between those and the rest. In MP2 tests of four heavy pairs that freeze shallow shells, that raised the repulsion by up to 4% at 20 to 110 eV, and by up to 16% at a few eV.", "formulas": "ZBL, Kr–C and Molière aren't calculations of this pair. They're the general screened Coulomb formulas that simulators of sputtering and implantation use, with the last two on Firsov's screening length, as in SDTrimSP's manual (Mutzke et al., report IPP 2019-02).", "numerical_checks": "A sample of 89 pairs was searched again, about twice as widely. Atoms with open d shells are the hardest to search, and there is one such atom in 39 of those pairs, and two in 14. Of the sample's 1845 distances, the second search was over 0.05 eV lower at 5 (at worst by 0.08 eV, for Mg–La at 2.2 Å, or 4% of its energy of 2.11 eV), and the first at 4 (at worst by 0.12 eV, for Br–Zr at 2 Å, or 7.1% of its energy of -1.67 eV). At 24 test geometries of 12 pairs, a much finer grid, exact integrals on the same density, and dropping fewer nearly dependent functions each moved r²SCAN's repulsion by at most 0.004 eV, and at most 0.7%.", "lab_check": "This sort of pair hasn't been checked against measurements, which we have only for pairs of noble gases. Pairs of noble gases missed our check against 26 curves of 14 pairs, which were fitted to the scattering of fast beams between 1954 and 1974, and mostly come from one review (Leonas, Sov. Phys. Usp. 15, 266 (1973)). At the middles of those curves, from 0.4 to 78 eV, r²SCAN's closest approach is off by a mean 5.4% (the mark was 5%, the signed mean is +3.7% and the worst 13%), CCSD(T)'s by 5.4% and the ZBL formula's by 9.7%. In its changes between pairs, of a mean 0.61 Å, r²SCAN is off by 21% (the mark was a third), with the right sign in 219 of the 222 over 0.1 Å.", "doubts": ["CCSD(T) puts the free La atom's configuration that is lowest in r²SCAN 0.4 eV over another. So the two methods' curves end in unlike atoms, and r²SCAN's last few eV are less sure, as are the formulas' errors against them."], "free_atoms_in_r²SCAN": {"Pd": {"spin": 0, "highest_filled_level_eV": -4.03, "spin_in_other_methods": {"Hartree–Fock": 2}}, "La": {"spin": 3, "highest_filled_level_eV": -2.94, "spin_in_other_methods": {"LDA": 1, "PBE0": 1, "ωB97M-V": 1, "MP2": 1, "CCSD(T)": 1}}}, "energies_eV": [{"distance_Å": 0.35, "r²SCAN": 9404.8, "LDA": 9380.6, "PBE0": 9400.1, "ωB97M-V": 9405.6, "Hartree–Fock": 9419.3, "ZBL": 9953.8, "Kr–C": 9143.0, "Molière": 10361.4}, {"distance_Å": 0.4, "r²SCAN": 6538.1, "LDA": 6518.5, "PBE0": 6535.6, "ωB97M-V": 6540.1, "Hartree–Fock": 6554.3, "ZBL": 6858.8, "Kr–C": 6253.3, "Molière": 7411.8}, {"distance_Å": 0.45, "r²SCAN": 4710.2, "LDA": 4692.2, "PBE0": 4708.7, "ωB97M-V": 4712.9, "Hartree–Fock": 4729.7, "ZBL": 4859.8, "Kr–C": 4392.0, "Molière": 5415.0}, {"distance_Å": 0.5, "r²SCAN": 3467.0, "LDA": 3450.8, "PBE0": 3466.1, "ωB97M-V": 3469.9, "Hartree–Fock": 3488.1, "ZBL": 3522.1, "Kr–C": 3153.3, "Molière": 4018.0}, {"distance_Å": 0.6, "r²SCAN": 1929.7, "LDA": 1916.7, "PBE0": 1929.7, "ωB97M-V": 1933.1, "Hartree–Fock": 1951.1, "MP2": 1937.3, "CCSD(T)": 1941.0, "ZBL": 1949.8, "Kr–C": 1713.0, "Molière": 2286.4}, {"distance_Å": 0.7, "r²SCAN": 1116.0, "LDA": 1105.8, "PBE0": 1116.6, "ωB97M-V": 1119.3, "Hartree–Fock": 1133.1, "MP2": 1120.9, "CCSD(T)": 1124.8, "ZBL": 1137.8, "Kr–C": 981.4, "Molière": 1341.5}, {"distance_Å": 0.8, "r²SCAN": 686.3, "LDA": 678.0, "PBE0": 687.0, "ωB97M-V": 689.3, "Hartree–Fock": 702.9, "MP2": 691.2, "CCSD(T)": 693.8, "ZBL": 690.5, "Kr–C": 584.2, "Molière": 804.2}, {"distance_Å": 0.9, "r²SCAN": 426.0, "LDA": 419.3, "PBE0": 426.4, "ωB97M-V": 428.1, "Hartree–Fock": 439.0, "MP2": 429.4, "CCSD(T)": 431.7, "ZBL": 432.3, "Kr–C": 357.6, "Molière": 489.9}, {"distance_Å": 1.0, "r²SCAN": 260.7, "LDA": 255.7, "PBE0": 261.3, "ωB97M-V": 262.7, "Hartree–Fock": 271.5, "MP2": 263.3, "CCSD(T)": 265.3, "ZBL": 277.8, "Kr–C": 223.4, "Molière": 302.1}, {"distance_Å": 1.1, "r²SCAN": 158.9, "LDA": 155.1, "PBE0": 159.6, "ωB97M-V": 160.7, "Hartree–Fock": 167.7, "MP2": 161.2, "CCSD(T)": 162.7, "ZBL": 182.6, "Kr–C": 141.7, "Molière": 188.2}, {"distance_Å": 1.2, "r²SCAN": 96.93, "LDA": 93.93, "PBE0": 97.7, "ωB97M-V": 98.53, "Hartree–Fock": 104.2, "MP2": 98.78, "CCSD(T)": 99.97, "ZBL": 122.5, "Kr–C": 90.98, "Molière": 118.3}, {"distance_Å": 1.3, "r²SCAN": 58.98, "LDA": 56.5, "PBE0": 59.75, "ωB97M-V": 60.44, "Hartree–Fock": 65.13, "MP2": 60.42, "CCSD(T)": 61.47, "ZBL": 83.71, "Kr–C": 58.94, "Molière": 74.82}, {"distance_Å": 1.4, "r²SCAN": 35.37, "LDA": 33.21, "PBE0": 36.13, "ωB97M-V": 36.76, "Hartree–Fock": 40.69, "MP2": 36.39, "CCSD(T)": 37.41, "ZBL": 58.17, "Kr–C": 38.47, "Molière": 47.61}, {"distance_Å": 1.5, "r²SCAN": 20.46, "LDA": 18.52, "PBE0": 21.22, "ωB97M-V": 21.83, "Hartree–Fock": 25.21, "MP2": 21.14, "CCSD(T)": 22.16, "ZBL": 41.05, "Kr–C": 25.26, "Molière": 30.46}, {"distance_Å": 1.6, "r²SCAN": 10.98, "LDA": 9.209, "PBE0": 11.75, "ωB97M-V": 12.31, "Hartree–Fock": 15.36, "MP2": 11.29, "CCSD(T)": 12.33, "ZBL": 29.37, "Kr–C": 16.67, "Molière": 19.57}, {"distance_Å": 1.8, "r²SCAN": 1.164, "LDA": -0.472, "PBE0": 1.858, "ωB97M-V": 2.415, "Hartree–Fock": 5.28, "MP2": 1.007, "CCSD(T)": 2.01, "ZBL": 15.58, "Kr–C": 7.347, "Molière": 8.171}, {"distance_Å": 2.0, "r²SCAN": -2.612, "LDA": -4.083, "PBE0": -1.899, "ωB97M-V": -1.302, "Hartree–Fock": 1.368, "MP2": -2.821, "CCSD(T)": -1.999, "ZBL": 8.597, "Kr–C": 3.282, "Molière": 3.454}, {"distance_Å": 2.2, "r²SCAN": -3.791, "LDA": -5.133, "PBE0": -3.095, "ωB97M-V": -2.482, "Hartree–Fock": -0.135, "MP2": -4.038, "CCSD(T)": -3.343, "ZBL": 4.886, "Kr–C": 1.481, "Molière": 1.475}], "closest_approach": {"about": "The turning point of a head-on collision with that energy in the centre-of-mass frame, by interpolating each method's energies.", "values": [{"energy_eV": 1, "distance_Å": {"r²SCAN": 1.806, "LDA": 1.753, "PBE0": 1.832, "ωB97M-V": 1.855, "Hartree–Fock": 2.029, "MP2": 1.8, "CCSD(T)": 1.836, "ZBL": 2.802, "Kr–C": 2.299, "Molière": 2.292}, "formulas'_errors_in_%_of_r²SCAN's_distance": {"ZBL": 55.2, "Kr–C": 27.3, "Molière": 26.9}, "of_the_methods_but_Hartree–Fock": {"spread_in_%_of_r²SCAN's_distance": 5.6, "against_ZBL": "all stop the atoms closer together"}}, {"energy_eV": 3, "distance_Å": {"r²SCAN": 1.744, "LDA": 1.704, "PBE0": 1.764, "ωB97M-V": 1.78, "Hartree–Fock": 1.896, "MP2": 1.742, "CCSD(T)": 1.77, "ZBL": 2.379, "Kr–C": 2.022, "Molière": 2.033}, "formulas'_errors_in_%_of_r²SCAN's_distance": {"ZBL": 36.4, "Kr–C": 15.9, "Molière": 16.5}, "of_the_methods_but_Hartree–Fock": {"spread_in_%_of_r²SCAN's_distance": 4.4, "against_ZBL": "all stop the atoms closer together"}}, {"energy_eV": 10, "distance_Å": {"r²SCAN": 1.614, "LDA": 1.589, "PBE0": 1.625, "ωB97M-V": 1.633, "Hartree–Fock": 1.683, "MP2": 1.617, "CCSD(T)": 1.632, "ZBL": 1.948, "Kr–C": 1.724, "Molière": 1.753}, "formulas'_errors_in_%_of_r²SCAN's_distance": {"ZBL": 20.7, "Kr–C": 6.9, "Molière": 8.7}, "of_the_methods_but_Hartree–Fock": {"spread_in_%_of_r²SCAN's_distance": 2.7, "against_ZBL": "all stop the atoms closer together"}}, {"energy_eV": 30, "distance_Å": {"r²SCAN": 1.431, "LDA": 1.418, "PBE0": 1.436, "ωB97M-V": 1.44, "Hartree–Fock": 1.464, "MP2": 1.437, "CCSD(T)": 1.443, "ZBL": 1.594, "Kr–C": 1.459, "Molière": 1.503}, "formulas'_errors_in_%_of_r²SCAN's_distance": {"ZBL": 11.4, "Kr–C": 1.9, "Molière": 5.1}, "of_the_methods_but_Hartree–Fock": {"spread_in_%_of_r²SCAN's_distance": 1.7, "against_ZBL": "all stop the atoms closer together"}}, {"energy_eV": 100, "distance_Å": {"r²SCAN": 1.194, "LDA": 1.188, "PBE0": 1.195, "ωB97M-V": 1.197, "Hartree–Fock": 1.209, "MP2": 1.197, "CCSD(T)": 1.2, "ZBL": 1.253, "Kr–C": 1.178, "Molière": 1.236}, "formulas'_errors_in_%_of_r²SCAN's_distance": {"ZBL": 4.9, "Kr–C": -1.3, "Molière": 3.6}, "of_the_methods_but_Hartree–Fock": {"spread_in_%_of_r²SCAN's_distance": 1.0, "against_ZBL": "all stop the atoms closer together"}}, {"energy_eV": 300, "distance_Å": {"r²SCAN": 0.972, "LDA": 0.968, "PBE0": 0.972, "ωB97M-V": 0.973, "Hartree–Fock": 0.979, "MP2": 0.973, "CCSD(T)": 0.975, "ZBL": 0.982, "Kr–C": 0.937, "Molière": 1.001}, "formulas'_errors_in_%_of_r²SCAN's_distance": {"ZBL": 1.1, "Kr–C": -3.6, "Molière": 3.1}, "of_the_methods_but_Hartree–Fock": {"spread_in_%_of_r²SCAN's_distance": 0.7, "against_ZBL": "all stop the atoms closer together"}}, {"energy_eV": 1000, "distance_Å": {"r²SCAN": 0.722, "LDA": 0.72, "PBE0": 0.722, "ωB97M-V": 0.722, "Hartree–Fock": 0.725, "MP2": 0.723, "CCSD(T)": 0.724, "ZBL": 0.725, "Kr–C": 0.696, "Molière": 0.757}, "formulas'_errors_in_%_of_r²SCAN's_distance": {"ZBL": 0.5, "Kr–C": -3.5, "Molière": 4.9}, "of_the_methods_but_Hartree–Fock": {"spread_in_%_of_r²SCAN's_distance": 0.5, "against_ZBL": "all stop the atoms closer together"}}, {"energy_eV": 3000, "distance_Å": {"r²SCAN": 0.524, "LDA": 0.523, "PBE0": 0.524, "ωB97M-V": 0.524, "Hartree–Fock": 0.525, "ZBL": 0.526, "Kr–C": 0.508, "Molière": 0.551}, "formulas'_errors_in_%_of_r²SCAN's_distance": {"ZBL": 0.4, "Kr–C": -3.1, "Molière": 5.2}, "of_the_methods_but_Hartree–Fock": {"spread_in_%_of_r²SCAN's_distance": 0.2, "against_ZBL": "all stop the atoms closer together"}}]}, "momentum_transfer_cross_section": {"about": "The classical scattering integral of 1 − cos θ over the impact area, at that energy in the centre-of-mass frame, by our own quadrature. A calculated curve counts only where it's positive, so the pair's attraction is left out. The nuclear stopping is the energy that the moving atom loses to one at rest, integrated over the impact area, and so is that area times half its loss in a head-on collision. It's for the elements' mean masses, and leaves out electronic stopping.", "values": [{"energy_eV": 100, "area_Å²": {"r²SCAN": 5.05, "LDA": 5.0, "PBE0": 5.07, "ωB97M-V": 5.08, "Hartree–Fock": 5.18, "MP2": 5.1, "CCSD(T)": 5.12, "ZBL": 5.68, "Kr–C": 4.96, "Molière": 5.39}, "formulas'_errors_in_%_of_r²SCAN's_area": {"ZBL": 12.5, "Kr–C": -1.8, "Molière": 6.7}, "nuclear_stopping": {"Pd on La": {"energy_in_the_laboratory_eV": 177, "eV_Å²": {"r²SCAN": 439.0, "ZBL": 493.0}}, "La on Pd": {"energy_in_the_laboratory_eV": 231, "eV_Å²": {"r²SCAN": 572.0, "ZBL": 644.0}}}}, {"energy_eV": 300, "area_Å²": {"r²SCAN": 3.43, "LDA": 3.4, "PBE0": 3.43, "ωB97M-V": 3.44, "Hartree–Fock": 3.48, "MP2": 3.45, "CCSD(T)": 3.46, "ZBL": 3.56, "Kr–C": 3.22, "Molière": 3.63}, "formulas'_errors_in_%_of_r²SCAN's_area": {"ZBL": 3.9, "Kr–C": -6.0, "Molière": 5.8}, "nuclear_stopping": {"Pd on La": {"energy_in_the_laboratory_eV": 530, "eV_Å²": {"r²SCAN": 892.0, "ZBL": 927.0}}, "La on Pd": {"energy_in_the_laboratory_eV": 692, "eV_Å²": {"r²SCAN": 1160.0, "ZBL": 1210.0}}}}, {"energy_eV": 1000, "area_Å²": {"r²SCAN": 2.01, "LDA": 2.0, "PBE0": 2.01, "ωB97M-V": 2.01, "Hartree–Fock": 2.03, "MP2": 2.02, "CCSD(T)": 2.02, "ZBL": 2.0, "Kr–C": 1.85, "Molière": 2.16}, "formulas'_errors_in_%_of_r²SCAN's_area": {"ZBL": -0.3, "Kr–C": -8.1, "Molière": 7.5}, "nuclear_stopping": {"Pd on La": {"energy_in_the_laboratory_eV": 1766, "eV_Å²": {"r²SCAN": 1740.0, "ZBL": 1740.0}}, "La on Pd": {"energy_in_the_laboratory_eV": 2305, "eV_Å²": {"r²SCAN": 2270.0, "ZBL": 2270.0}}}}, {"energy_eV": 3000, "area_Å²": {"r²SCAN": 1.09, "LDA": 1.09, "PBE0": 1.09, "ωB97M-V": 1.09, "Hartree–Fock": 1.1, "ZBL": 1.1, "Kr–C": 1.02, "Molière": 1.21}, "formulas'_errors_in_%_of_r²SCAN's_area": {"ZBL": 0.2, "Kr–C": -6.9, "Molière": 10.5}, "nuclear_stopping": {"Pd on La": {"energy_in_the_laboratory_eV": 5298, "eV_Å²": {"r²SCAN": 2850.0, "ZBL": 2850.0}}, "La on Pd": {"energy_in_the_laboratory_eV": 6916, "eV_Å²": {"r²SCAN": 3710.0, "ZBL": 3720.0}}}}]}, "electronic_states": {"about": "In r²SCAN. The screening is the energy as a share of the bare nuclei's repulsion. The spin is the excess of electrons with one spin over those with the other, or 2S. Where S² is well over S(S + 1), the determinant mixes several spin states, and its spin needn't be the true ground state's. Other methods' spins are given where their lowest configuration's differs. A dipole is positive if the second atom's end is. The next configuration's energy is over the lowest's, and is given only where one that was run lies within 1 eV. It has to differ in its numbers of σ, π, δ or φ electrons, or of doubly filled orbitals.", "values": [{"distance_Å": 0.35, "screening": 0.0872, "electrons": "38 σ, 41 π, 20 δ, 4 φ", "spin": 1, "S²": 0.76, "highest_filled_level_eV": -2.01, "dipole_D": 3.73, "next_configuration_eV": 0.98, "starts_tried": 7}, {"distance_Å": 0.4, "screening": 0.0693, "electrons": "38 σ, 41 π, 20 δ, 4 φ", "spin": 1, "S²": 0.76, "highest_filled_level_eV": -2.4, "dipole_D": 3.9, "starts_tried": 7}, {"distance_Å": 0.45, "screening": 0.0561, "electrons": "37 σ, 42 π, 20 δ, 4 φ", "spin": 3, "S²": 3.75, "highest_filled_level_eV": -4.45, "dipole_D": 1.2, "spin_in_other_methods": {"LDA": 1, "ωB97M-V": 1}, "next_configuration_eV": 0.26, "starts_tried": 13}, {"distance_Å": 0.5, "screening": 0.0459, "electrons": "37 σ, 42 π, 20 δ, 4 φ", "spin": 3, "S²": 3.76, "highest_filled_level_eV": -5.49, "dipole_D": -0.06, "starts_tried": 15}, {"distance_Å": 0.6, "screening": 0.0307, "electrons": "39 σ, 42 π, 20 δ, 2 φ", "spin": 5, "S²": 8.76, "highest_filled_level_eV": -4.51, "dipole_D": 0.77, "next_configuration_eV": 0.62, "starts_tried": 29}, {"distance_Å": 0.7, "screening": 0.0207, "electrons": "39 σ, 45 π, 19 δ", "spin": 3, "S²": 3.76, "highest_filled_level_eV": -3.87, "dipole_D": 1.8, "spin_in_other_methods": {"LDA": 1, "ωB97M-V": 5, "Hartree–Fock": 5, "MP2": 1, "CCSD(T)": 5}, "next_configuration_eV": 0.35, "starts_tried": 27}, {"distance_Å": 0.8, "screening": 0.0145, "electrons": "40 σ, 45 π, 18 δ", "spin": 3, "S²": 3.76, "highest_filled_level_eV": -3.02, "dipole_D": -0.06, "next_configuration_eV": 0.04, "starts_tried": 33}, {"distance_Å": 0.9, "screening": 0.0102, "electrons": "43 σ, 44 π, 16 δ", "spin": 1, "S²": 0.75, "highest_filled_level_eV": -2.13, "dipole_D": 2.92, "next_configuration_eV": 0.08, "starts_tried": 21}, {"distance_Å": 1.0, "screening": 0.00691, "electrons": "42 σ, 45 π, 16 δ", "spin": 1, "S²": 0.77, "highest_filled_level_eV": -1.92, "dipole_D": 1.51, "next_configuration_eV": 0.09, "starts_tried": 20}, {"distance_Å": 1.1, "screening": 0.00463, "electrons": "42 σ, 45 π, 16 δ", "spin": 1, "S²": 0.77, "highest_filled_level_eV": -2.27, "dipole_D": 4.03, "next_configuration_eV": 0.42, "starts_tried": 18}, {"distance_Å": 1.2, "screening": 0.00308, "electrons": "42 σ, 45 π, 16 δ", "spin": 1, "S²": 0.77, "highest_filled_level_eV": -2.5, "dipole_D": 5.38, "next_configuration_eV": 0.52, "starts_tried": 14}, {"distance_Å": 1.3, "screening": 0.00203, "electrons": "42 σ, 45 π, 16 δ", "spin": 1, "S²": 0.77, "highest_filled_level_eV": -2.62, "dipole_D": 6.1, "spin_in_other_methods": {"Hartree–Fock": 3}, "next_configuration_eV": 0.49, "starts_tried": 14}, {"distance_Å": 1.4, "screening": 0.00131, "electrons": "42 σ, 45 π, 16 δ", "spin": 1, "S²": 0.77, "highest_filled_level_eV": -2.66, "dipole_D": 6.37, "next_configuration_eV": 0.4, "starts_tried": 18}, {"distance_Å": 1.5, "screening": 0.000813, "electrons": "42 σ, 45 π, 16 δ", "spin": 1, "S²": 0.77, "highest_filled_level_eV": -2.65, "dipole_D": 6.33, "next_configuration_eV": 0.28, "starts_tried": 18}, {"distance_Å": 1.6, "screening": 0.000465, "electrons": "42 σ, 45 π, 16 δ", "spin": 1, "S²": 0.77, "highest_filled_level_eV": -2.61, "dipole_D": 6.13, "next_configuration_eV": 0.15, "starts_tried": 18}, {"distance_Å": 1.8, "screening": 5.55e-05, "electrons": "43 σ, 44 π, 16 δ", "spin": 1, "S²": 0.76, "highest_filled_level_eV": -3.03, "dipole_D": 3.13, "next_configuration_eV": 0.07, "starts_tried": 18}, {"distance_Å": 2.0, "screening": -0.000138, "electrons": "43 σ, 44 π, 16 δ", "spin": 1, "S²": 0.76, "highest_filled_level_eV": -3.08, "dipole_D": 3.2, "next_configuration_eV": 0.14, "starts_tried": 17}, {"distance_Å": 2.2, "screening": -0.000221, "electrons": "43 σ, 44 π, 16 δ", "spin": 1, "S²": 0.76, "highest_filled_level_eV": -3.13, "dipole_D": 3.52, "next_configuration_eV": 0.09, "starts_tried": 18}]}, "convergence_with_the_basis": [{"distance_Å": 0.5, "r²SCAN_eV": {"double_zeta": 3527.2, "triple_zeta": 3467.0, "quadruple_zeta": 3441.5}, "triple_over_quadruple_in_%": 0.7}, {"distance_Å": 1.0, "r²SCAN_eV": {"double_zeta": 268.6, "triple_zeta": 260.7, "quadruple_zeta": 259.2}, "triple_over_quadruple_in_%": 0.6}, {"distance_Å": 1.4, "r²SCAN_eV": {"double_zeta": 36.53, "triple_zeta": 35.37, "quadruple_zeta": 34.94}, "triple_over_quadruple_in_%": 1.2}, {"distance_Å": 1.8, "r²SCAN_eV": {"double_zeta": 1.434, "triple_zeta": 1.164, "quadruple_zeta": 1.034}, "triple_over_quadruple_in_%": 12.6}], "against_VASP": {"about": "How close VASP's PAW files can come. These are other runs than those above: r²SCAN without spin and with Fermi smearing of 0.3 eV, for the pair and its atoms, so that both codes treat spin and occupations alike. The values are free energies. VASP had its PBE-made files, a cubic box of 11 Å and the stated cutoff. Its error is against PySCF with all electrons, and includes those of its frozen cores, its overlapping spheres, its cutoff and its box, and that of PySCF's basis. The box's reached 3.5% in tests with Cs, at 3 eV. VASP's error is given as a percentage only where the all-electron repulsion is over 3 eV. A null is a run that didn't converge or finish, as VASP's may not where its spheres overlap far.", "values": [{"distance_Å": 1.1, "all_electrons_eV": 159.0, "VASP_eV": {"Pd and La_s at 400 eV": 120.5, "Pd_pv and La at 400 eV": 141.0, "Pd_sv_GW and La_GW at 900 eV": 159.1}, "error_in_%": {"Pd and La_s at 400 eV": -24.2, "Pd_pv and La at 400 eV": -11.4, "Pd_sv_GW and La_GW at 900 eV": 0.0}}, {"distance_Å": 1.2, "all_electrons_eV": 97.07, "VASP_eV": {"Pd and La_s at 400 eV": 85.18, "Pd_pv and La at 400 eV": 98.24, "Pd_sv_GW and La_GW at 900 eV": 99.87}, "error_in_%": {"Pd and La_s at 400 eV": -12.2, "Pd_pv and La at 400 eV": 1.2, "Pd_sv_GW and La_GW at 900 eV": 2.9}}, {"distance_Å": 1.3, "all_electrons_eV": 59.1, "VASP_eV": {"Pd and La_s at 400 eV": 60.92, "Pd_pv and La at 400 eV": 66.86, "Pd_sv_GW and La_GW at 900 eV": 61.2}, "error_in_%": {"Pd and La_s at 400 eV": 3.1, "Pd_pv and La at 400 eV": 13.1, "Pd_sv_GW and La_GW at 900 eV": 3.6}}, {"distance_Å": 1.4, "all_electrons_eV": 35.47, "VASP_eV": {"Pd and La_s at 400 eV": 43.6, "Pd_pv and La at 400 eV": 43.02, "Pd_sv_GW and La_GW at 900 eV": 36.55}, "error_in_%": {"Pd and La_s at 400 eV": 22.9, "Pd_pv and La at 400 eV": 21.3, "Pd_sv_GW and La_GW at 900 eV": 3.0}}, {"distance_Å": 1.5, "all_electrons_eV": 20.52, "VASP_eV": {"Pd and La_s at 400 eV": 30.41, "Pd_pv and La at 400 eV": 25.7, "Pd_sv_GW and La_GW at 900 eV": 20.92}, "error_in_%": {"Pd and La_s at 400 eV": 48.2, "Pd_pv and La at 400 eV": 25.3, "Pd_sv_GW and La_GW at 900 eV": 1.9}}, {"distance_Å": 1.6, "all_electrons_eV": 11.0, "VASP_eV": {"Pd and La_s at 400 eV": 19.69, "Pd_pv and La at 400 eV": 14.01, "Pd_sv_GW and La_GW at 900 eV": 11.03}, "error_in_%": {"Pd and La_s at 400 eV": 79.0, "Pd_pv and La at 400 eV": 27.4, "Pd_sv_GW and La_GW at 900 eV": 0.3}}, {"distance_Å": 1.8, "all_electrons_eV": 1.141, "VASP_eV": {"Pd and La_s at 400 eV": 5.041, "Pd_pv and La at 400 eV": 1.925, "Pd_sv_GW and La_GW at 900 eV": 1.008}}, {"distance_Å": 2.0, "all_electrons_eV": -2.58, "VASP_eV": {"Pd and La_s at 400 eV": -1.613, "Pd_pv and La at 400 eV": -2.407, "Pd_sv_GW and La_GW at 900 eV": -2.655}}, {"distance_Å": 2.2, "all_electrons_eV": -3.749, "VASP_eV": {"Pd and La_s at 400 eV": -3.672, "Pd_pv and La at 400 eV": -3.717, "Pd_sv_GW and La_GW at 900 eV": -3.777}}, {"distance_Å": 2.4, "all_electrons_eV": -3.872, "VASP_eV": {"Pd and La_s at 400 eV": -3.912, "Pd_pv and La at 400 eV": -3.876, "Pd_sv_GW and La_GW at 900 eV": -3.88}}]}, "run_times": ["a free atom's levels in PySCF, in r²SCAN and then Hartree–Fock, to choose its frozen core, 2 runs (1 atoms): 4 to 38 s each on 16 vCPUs (AMD EPYC).", "all-electron runs of a free atom in PySCF: a search of its configurations in r²SCAN, and then LDA, PBE0, ωB97M-V, Hartree–Fock, MP2 and CCSD(T), 2 runs (1 atoms): 75 to 1,109 s each on 16 vCPUs (AMD EPYC, Intel Xeon).", "all-electron runs of the pair at each distance in PySCF: a search of its configurations in r²SCAN, and then LDA, PBE0, ωB97M-V, Hartree–Fock, MP2 and CCSD(T) (2 atoms): 10,459 s on 32 vCPUs (AMD EPYC).", "a search of the pair's configurations, in all-electron Hartree–Fock in PySCF (2 atoms): 4,339 s on 32 vCPUs (Intel Xeon).", "all-electron runs of a free atom in PySCF, from each high-spin filling of its s and d orbitals: r²SCAN, LDA, PBE0, ωB97M-V, Hartree–Fock, MP2 and CCSD(T), 2 runs (1 atoms): 77 to 570 s each on 16 vCPUs (AMD EPYC).", "all-electron r²SCAN single points without spin in PySCF, of the pair and its atoms (2 atoms): 239 s on 16 vCPUs (AMD EPYC)."]}